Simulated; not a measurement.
{"formula": "CaCuZn", "space_group": "Imm2", "property": "relaxed structure and formation energy", "method": {"name": "r²SCAN", "program": "dft", "known_error": "On alloys and other crystals with few anions or none in our tests, it missed measured formation enthalpies by 0.05 eV per atom and volumes by 1.5% on average. Its competing phases and elements may have used any of our builds. Put on one zero, their energies agreed within 0.13 meV per atom in nine of ten, but about one magnetic run in fifty ended in another state."}, "notes": ["A learned potential took the relaxation's first steps, and DFT finished it. No distortion of lower symmetry was looked for, except any that an order of spins or orbitals brings, so the crystal may be unstable against one.", "The hull is built from a list of measured and predicted phases of these elements, in the same method. Most of those were relaxed by a learned potential and then loosely by DFT, which in a few left the potential's cell as it was.", "In our tests the cohesive energies of 22 transition metals missed by 0.4 eV per atom on average, and a compound carries its elements' errors in proportion.", "The states at the Fermi level are averaged over about 0.1 eV.", "A label such as Ca1 counts that element's sites, in the structure's order.", "The formation energy is relative to fcc Ca, fcc Cu and hcp Zn."], "values": {"formation_energy_eV_per_atom": -0.203, "energy_above_hull_meV_per_atom": 18, "cohesive_energy_eV_per_atom": 2.69, "band_gap_eV": 0.0, "states_at_fermi_level_per_eV_per_atom": 0.51, "unenhanced_sommerfeld_coefficient_mJ_per_K2_per_mol_of_atoms": 1.19, "density_g_per_cm3": 4.82, "volume_Å3_per_atom": 19.41, "magnetic_order": "none", "dimensions_of_bonding": 3, "is_polar": true, "nearest_neighbours_Å": {"Cu–Zn": 2.54, "Ca–Cu": 3.01, "Ca–Zn": 3.03}, "neighbours": {"Ca1": "6 Zn (4 at 3.03 and 2 at 3.07 Å), 6 Cu (2 at 3.11 and 4 at 3.31 Å) and 4 Ca (2 at 3.62 and 2 at 3.71 Å)", "Ca2": "6 Cu (4 at 3.01 and 2 at 3.11 Å), 6 Zn (2 at 3.15 and 4 at 3.26 Å) and 4 Ca (2 at 3.62 and 2 at 3.71 Å)", "Cu": "3 Zn (2 at 2.54 and 1 at 2.57 Å), 1 Cu at 2.61 Å and 6 Ca (2 at 3.01, 2 at 3.11 and 2 at 3.31 Å)", "Zn": "3 Cu (2 at 2.54 and 1 at 2.57 Å), 1 Zn at 2.73 Å and 6 Ca at 3.03 to 3.26 Å"}, "lowest_mixture_of_other_formulas": [{"formula": "Ca3Cu4Zn2", "space_group": "C2/m", "share_of_atoms": 0.75, "formation_energy_eV_per_atom": -0.188, "structure_is_from": "OQMD"}, {"formula": "CaZn2", "space_group": "Imma", "share_of_atoms": 0.25, "formation_energy_eV_per_atom": -0.318, "structure_is_from": "the Materials Project"}], "energy_above_that_mixture_meV_per_atom": 18}, "structure": {"cell": {"a": 4.41, "b": 7.261, "c": 7.275}, "sites": [["Ca", "2a", 0, 0, 0], ["Ca", "2b", 0, 0.5, 0.1055], ["Cu", "4d", 0, 0.1795, 0.3882], ["Zn", "4d", 0, 0.312, 0.7151]], "relaxed_in": "r²SCAN", "before_relaxation": {"source": "a calculated one from the Open Quantum Materials Database", "space_group": "Imm2", "cell": {"a": 4.396, "b": 7.237, "c": 7.448}, "sites": [["Ca", "2a", 0, 0, 0], ["Ca", "2b", 0, 0.5, 0.0925], ["Cu", "4d", 0, 0.1935, 0.3829], ["Zn", "4d", 0, 0.306, 0.7116]]}}, "notes_on_the_results": {"notes": ["Another structure of this formula, one built by analogy with a form of CaAgZn, in space group C2/m, is level with the crystal, and has nearly the same volume.", "No lower state came from starting with parallel spins."]}, "run_times": {"relaxation_and_ground_state": ["The learned potential PET-MAD, first guess at the structure, which DFT may not use (6 atoms): 15 s on 4 vCPUs (AMD EPYC).", "r²SCAN single point, 5 runs (6 atoms): from 14 s (288 k-points, light settings) to 22 s (768 k-points) on 4 vCPUs, summing to 88 s.", "r²SCAN relaxation (6 atoms, 320 k-points, 5 steps): 25 s on 4 vCPUs (Intel Xeon).", "r²SCAN single point with band energies (6 atoms, 384 k-points, bands at 317 k-points): 8 s on 16 vCPUs (AMD EPYC).", "Together these used 11 vCPU-minutes."]}}